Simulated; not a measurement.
{"series": "Planar faults in wurtzite GaAs", "what_changes": "the fault or slip", "about": "These values are gathered from the members' own records, and the series may have further members that aren't given here. A pair of members is compared in the methods that have both. The methods disagree on it if two put it in opposite orders, each by more than any stated margin, and it's otherwise too close to tell if one is within that margin. Signs are counted likewise. A percentage is null where the mean size is within the margin. Agreement between methods doesn't show that they're right.", "quantities": [{"quantity": "the fault's energy, in mJ/m²", "methods_and_checks": [{"for": ["I1 stacking fault on (0 0 0 1)", "I2 stacking fault on (0 0 0 1)", "I3 (T2) stacking fault on (0 0 0 1)", "extrinsic stacking fault on (0 0 0 1)", "inclusion of four cubically stacked layers on (0 0 0 1)"], "about": "r²SCAN relaxed a member in our DFT code, with plane waves and PAW, and any other functional is a single point on that structure, scaled to its own volume but for HSE06 and TASK. Against measured intrinsic, I2 and single Shockley faults in 20 semiconductors, the median error was 10% (6 mJ/m²) in r²SCAN, 11% in HSE06, 18% in PBEsol and 29% in LDA. r²SCAN missed by a factor of 1.7 to 4.6 in ZnO, where it was low, and in GaN, InN, BeO, ZnS and ZnSe, where it was high. Other stackings' energies weren't checked."}, {"for": ["inversion domain boundary of Holt's type on (1 0 -1 0)", "inversion domain boundary of the type IDB* on (1 0 -1 0)", "inversion domain boundary of the type IDB* on (1 1 -2 0)", "prismatic stacking fault on (1 1 -2 0), with a shift of 1/2[1 -1 0 1]"], "about": "r²SCAN relaxed a member in our DFT code, with plane waves and PAW, and any other functional is a single point on that structure, scaled to its own volume but for HSE06 and TASK. Boundaries of this sort haven't been checked against measurements."}], "members": [{"member": "I1 stacking fault on (0 0 0 1)", "r2SCAN": -28.6, "HSE06": -24.8, "PBEsol": -27.2, "LDA": -29.4}, {"member": "I2 stacking fault on (0 0 0 1)", "r2SCAN": -55.6, "HSE06": -48.1, "PBEsol": -52.4, "LDA": -56.3}, {"member": "I3 (T2) stacking fault on (0 0 0 1)", "r2SCAN": -57.2, "HSE06": -49.8, "PBEsol": -54.4, "LDA": -58.7, "r2SCAN in VASP": -52.8}, {"member": "extrinsic stacking fault on (0 0 0 1)", "r2SCAN": -82.2, "HSE06": -71.0, "PBEsol": -77.1, "LDA": -82.7}, {"member": "inclusion of four cubically stacked layers on (0 0 0 1)", "r2SCAN": -109.0, "HSE06": -93.9, "PBEsol": -102.0, "LDA": -109.0}, {"member": "inversion domain boundary of Holt's type on (1 0 -1 0)", "r2SCAN": 454.0, "HSE06": 461.0, "PBEsol": 392.0, "LDA": 402.0}, {"member": "inversion domain boundary of the type IDB* on (1 0 -1 0)", "r2SCAN": 212.0, "HSE06": 207.0, "PBEsol": 198.0, "LDA": 216.0}, {"member": "inversion domain boundary of the type IDB* on (1 1 -2 0)", "r2SCAN": 250.0, "HSE06": 245.0, "PBEsol": 234.0, "LDA": 255.0}, {"member": "prismatic stacking fault on (1 1 -2 0), with a shift of 1/2[1 -1 0 1]", "r2SCAN": 457.0, "HSE06": 440.0, "PBEsol": 409.0, "LDA": 447.0}], "agreement": {"margin": 2.0, "all methods": {"on_each_member's_sign": {"agree": 9, "disagree": 0}, "on_each_pair's_order": {"agree": 34, "disagree": 1, "too_close_to_tell": 1}}, "HSE06 against r2SCAN": {"on_each_member's_sign": {"agree": 9, "disagree": 0}, "on_each_pair's_order": {"agree": 34, "disagree": 1, "too_close_to_tell": 1}, "mean_difference": 2.78, "mean_absolute_difference_as_percent_of_the_mean_size": 4.6, "mean_absolute_difference_in_changes_between_members_as_percent_of_their_mean_size": 4.3}, "PBEsol against r2SCAN": {"on_each_member's_sign": {"agree": 9, "disagree": 0}, "on_each_pair's_order": {"agree": 35, "disagree": 0, "too_close_to_tell": 1}, "mean_difference": -13.4, "mean_absolute_difference_as_percent_of_the_mean_size": 9.4, "mean_absolute_difference_in_changes_between_members_as_percent_of_their_mean_size": 10.3}, "LDA against r2SCAN": {"on_each_member's_sign": {"agree": 9, "disagree": 0}, "on_each_pair's_order": {"agree": 35, "disagree": 0, "too_close_to_tell": 1}, "mean_difference": -6.28, "mean_absolute_difference_as_percent_of_the_mean_size": 4.4, "mean_absolute_difference_in_changes_between_members_as_percent_of_their_mean_size": 5.7}}}, {"quantity": "the narrowing of the gap in the repeated cell, in eV", "methods_and_checks": ["Repeating the fault confines an edge that it doesn't bind, which lessens a narrowing or makes it negative. A lone fault has no such part. r²SCAN relaxed a member in our DFT code, with plane waves and PAW, and any other functional is a single point on that structure, scaled to its own volume but for HSE06 and TASK. Against 12 measured falls of an exciton's energy at stacking faults, HSE06's narrowing had a median error of 23% (0.03 eV). It was within 15% for six of seven faults in 4H-SiC and 78% too large for the (4,1) fault, and 31 to 52% too small in GaN, ZnO and GaAs. Other boundaries' levels weren't checked. Cells half as long again moved five narrowings by 0.02 eV (14%) on average, and more than doubled 3C-SiC's, which is polar."], "members": [{"member": "I1 stacking fault on (0 0 0 1)", "HSE06": -0.001, "r2SCAN": 0.0, "TASK": -0.003}, {"member": "I2 stacking fault on (0 0 0 1)", "HSE06": 0.002, "r2SCAN": 0.003, "TASK": 0.0}, {"member": "I3 (T2) stacking fault on (0 0 0 1)", "HSE06": 0.0, "r2SCAN": 0.001, "TASK": -0.002}, {"member": "extrinsic stacking fault on (0 0 0 1)", "HSE06": 0.004, "r2SCAN": 0.005, "TASK": 0.002}, {"member": "inclusion of four cubically stacked layers on (0 0 0 1)", "HSE06": 0.007, "r2SCAN": 0.008, "TASK": 0.006}, {"member": "inversion domain boundary of Holt's type on (1 0 -1 0)", "HSE06": 0.272, "r2SCAN": 0.253, "TASK": 0.369}, {"member": "inversion domain boundary of the type IDB* on (1 0 -1 0)", "HSE06": -0.036, "r2SCAN": -0.035, "TASK": -0.004}, {"member": "inversion domain boundary of the type IDB* on (1 1 -2 0)", "HSE06": -0.043, "r2SCAN": -0.04, "TASK": -0.007}, {"member": "prismatic stacking fault on (1 1 -2 0), with a shift of 1/2[1 -1 0 1]", "HSE06": 0.03, "r2SCAN": 0.031, "TASK": 0.037}], "agreement": {"margin": 0.01, "all methods": {"on_each_member's_sign": {"agree": 2, "disagree": 0, "too_close_to_tell": 7}, "on_each_pair's_order": {"agree": 16, "disagree": 0, "too_close_to_tell": 20}}, "r2SCAN against HSE06": {"on_each_member's_sign": {"agree": 4, "disagree": 0, "too_close_to_tell": 5}, "on_each_pair's_order": {"agree": 25, "disagree": 0, "too_close_to_tell": 11}, "mean_difference": -0.001, "mean_absolute_difference_as_percent_of_the_mean_size": 7.3, "mean_absolute_difference_in_changes_between_members_as_percent_of_their_mean_size": 6.0}, "TASK against HSE06": {"on_each_member's_sign": {"agree": 2, "disagree": 0, "too_close_to_tell": 7}, "on_each_pair's_order": {"agree": 16, "disagree": 0, "too_close_to_tell": 20}, "mean_difference": 0.0181, "mean_absolute_difference_as_percent_of_the_mean_size": 45.8, "mean_absolute_difference_in_changes_between_members_as_percent_of_their_mean_size": 39.7}}}]}